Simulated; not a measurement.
{"formula": "Ge2SeS", "space_group": "P2_1/m", "property": "core-level shift in X-ray photoemission", "of": {"line": "Ge 3d", "reference": "germanium, in space group 227"}, "method": {"name": "r²SCAN without spin–orbit coupling, with a core electron taken out of one atom in a supercell of 48 atoms, and the valence electrons relaxed (ΔSCF). Our own script subtracts the reference crystal's result", "program": "VASP 6.6.1, with our DFT code and pydefect 0.10.1 for a charged supercell's images", "known_error": "In our tests on 31 lines of mostly covalent crystals with a gap and no oxygen or halogen, it missed the measured shifts by 0.3 eV on average, usually too high, and by about 0.9 in diamond, AlN and ZnS, while in ionic oxides most shifts were about 1 eV too high."}, "notes": ["The hole leaves the supercell charged. The screening part includes a correction of +0.17 eV for its periodic images, with the electrons' permittivity of 11.4 to 12.4 that our DFT code gives in r²SCAN.", "Counted from the valence band's top, as the known error's measurements of such crystals are too, a shift tells as much of that top as of the atom's charge. Counted from the Fermi level, as most spectra are, the line would lie higher by up to that top's real distance from the conduction band. The top is r²SCAN's, whose error differs between kinds of state, so a small shift between two crystals with unlike tops may be the functional's.", "The reference is counted from its valence band's top, so the shift is higher than it would be from its Fermi level, by up to its gap. The reference's hole is corrected for its periodic images, and that is subtracted with it.", "The sites of Ge are numbered as the structure lists them, and a value without a site is the mean over its atoms.", "A positive shift is a higher binding energy than the reference's. The initial-state part is from the level's depth in the ground state, and the screening part is positive where the hole is screened less well than in the reference. Satellites, vibrations and surfaces are left out.", "The level's depth is from the crystal's own cell, and the screening part from two runs of the supercell with the same settings, with the hole and without. There the hole's atom is a species of its own, and the others may have softer PAW files.", "The reference was calculated at its measured structure.", "The remaining notes are on the crystal's structure and ground state.", "The gap in r²SCAN+rVV10 is typically 20 to 30% too narrow, by our tests."], "structure": {"cell": {"a": 4.499, "b": 3.708, "c": 10.725, "beta": 90.54}, "sites": [["Ge", "2e", 0.1103, 0.25, 0.3669], ["Ge", "2e", 0.3631, 0.25, 0.8847], ["Se", "2e", 0.5082, 0.25, 0.6536], ["S", "2e", 0.9856, 0.25, 0.1462]], "relaxed_in": "r²SCAN+rVV10", "starting_structure": "an ordered model of a disordered alloy, made by putting other elements into a structure from the Materials Project or the Crystallography Open Database and relaxing it with the learned potential PET-OMat"}, "values": {"binding_energy_from_the_valence_band_top_eV": 29.88, "binding_energy_shift_eV": 0.52, "initial_state_part_eV": 0.09, "screening_part_eV": 0.44, "binding_energy_from_the_valence_band_top_by_site_eV": {"Ge1": 29.81, "Ge2": 29.96}, "binding_energy_shift_by_site_eV": {"Ge1": 0.45, "Ge2": 0.6}, "initial_state_part_by_site_eV": {"Ge1": 0.02, "Ge2": 0.15}, "screening_part_by_site_eV": {"Ge1": 0.43, "Ge2": 0.44}, "counted_from": "the valence band's top", "reference_counted_from": "the valence band's top"}, "ground_state": {"method": "r²SCAN+rVV10", "program": "our DFT code", "energy_above_hull_meV_per_atom": 30, "magnetic_order": "none"}, "run_times": {"this_property": ["Our DFT code, r²SCAN DFPT permittivity and Born charges with their ground state (8 atoms, 100 k-points, 480-point k-mesh for the density and further k-points of its own for the field's response): 68 s on 16 vCPUs (AMD EPYC).", "Our DFT code, r²SCAN DFPT permittivity and Born charges with their ground state (2 atoms, 9×9×9 k-mesh, 9×9×9 k-mesh for the density and further k-points of its own for the field's response): 6 s on 4 vCPUs (AMD EPYC).", "pydefect, image-charge correction, 2 runs: 2 to 3 s each on 4 vCPUs (AMD EPYC).", "Its runs, timed or not, include those on its reference."]}}